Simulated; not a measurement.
{"formula": "C18H17NO3S", "space_group": "P-1", "property": "band gap", "method": {"name": "HSE06, without phonons or spin–orbit coupling, but for the values that name the coupling", "program": "dft", "known_error": ""}, "notes": ["Coordinates of k are in the reciprocal axes of the conventional cell."], "structure": {"cell": {"a": 6.876, "b": 10.578, "c": 10.65, "alpha": 91.03, "beta": 99.9, "gamma": 107.06}, "sites": [["C", "2i", 0.008, 0.2199, 0.2094], ["C", "2i", 0.0428, 0.3703, 0.3927], ["C", "2i", 0.0304, 0.8703, 0.357], ["C", "2i", 0.0823, 0.7146, 0.1605], ["C", "2i", 0.0723, 0.7429, 0.6874], ["C", "2i", 0.1017, 0.3209, 0.7945], ["C", "2i", 0.1298, 0.2418, 0.6948], ["C", "2i", 0.2004, 0.3031, 0.1899], ["C", "2i", 0.2345, 0.4478, 0.3741], ["C", "2i", 0.2134, 0.9068, 0.3096], ["C", "2i", 0.2384, 0.5216, 0.926], ["C", "2i", 0.2403, 0.0073, 0.8963], ["C", "2i", 0.2428, 0.8316, 0.2091], ["C", "2i", 0.3129, 0.4143, 0.2704], ["C", "2i", 0.3504, 0.2018, 0.5613], ["C", "2i", 0.4299, 0.0156, 0.846], ["C", "2i", 0.4322, 0.8635, 0.1574], ["C", "2i", 0.4588, 0.8885, 0.8055], ["H", "2i", 0.0265, 0.0993, 0.0654], ["H", "2i", 0.0151, 0.9288, 0.4369], ["H", "2i", 0.0234, 0.605, 0.5283], ["H", "2i", 0.1034, 0.6538, 0.0843], ["H", "2i", 0.1147, 0.5617, 0.8825], ["H", "2i", 0.2041, 0.4777, 1.015], ["H", "2i", 0.2609, 0.2762, 0.1091], ["H", "2i", 0.2483, 0.1995, 0.4698], ["H", "2i", 0.3213, 0.5333, 0.4392], ["H", "2i", 0.3302, 0.1011, 0.5916], ["H", "2i", 0.3375, 0.9908, 0.3579], ["H", "2i", 0.3853, 0.6005, 0.9472], ["H", "2i", 0.3804, 0.1006, 0.1981], ["H", "2i", 0.4092, 0.8121, 0.8705], ["H", "2i", 0.4608, 0.4752, 0.2524], ["H", "2i", 0.47, 0.7799, 0.1183], ["H", "2i", 0.5102, 0.2465, 0.5516], ["O", "2i", 0.226, 0.0997, 0.9639], ["O", "2i", 0.2666, 0.4281, 0.8391], ["O", "2i", 0.3135, 0.2839, 0.6565], ["N", "2i", 0.0758, 0.8927, 0.8772], ["S", "2i", 0.3102, 0.8277, 0.647]], "relaxed_in": "r²SCAN+rVV10", "starting_structure": "a measured one from the Crystallography Open Database"}, "values": {"band_gap_eV": 2.97, "gap_type": "indirect", "valence_top_at": "zone-boundary point k = (0.5, −0.5, 0)", "conduction_bottom_at": "zone-boundary point k = (0, 0, 0.5)", "least_direct_gap_eV": 3.02, "least_direct_gap_at": "zone-boundary point k = (0, 0.5, 0)", "band_gap_with_spin_orbit_eV": 2.97}, "ground_state": {"method": "r²SCAN+rVV10", "program": "dft", "energy_above_hull_meV_per_atom": 216, "band_gap_eV": 2.25, "magnetic_order": "none"}, "notes_on_the_results": {"notes": ["Spin–orbit coupling doesn't change the gap in r²SCAN on this structure, and so is taken not to change HSE06's.", "The remaining notes are on the crystal's structure and ground state.", "Its volume ends 6% smaller than in the measured structure from which it began. The calculation leaves out thermal and zero-point expansion."]}, "run_times": {"this_property": ["HSE06 single point with band energies (80 atoms, 12 k-points, bands at 5 k-points): 58 s on 32 vCPUs (Intel Xeon).", "r²SCAN single point, 2 runs (80 atoms): 7 s (18 k-points) and 53 s (60 k-points) on 16 vCPUs.", "r²SCAN single point with band energies, 2 runs (80 atoms, 18 k-points): 32 s (bands at 45 k-points) and 46 s (bands at 80 k-points) on 16 vCPUs (Intel Xeon).", "r²SCAN+SOC single point with band energies (80 atoms, 18 k-points, with a search for the band edges over many further k-points): 55 s on 16 vCPUs (Intel Xeon).", "Together these used 82 vCPU-minutes.", "Of these, the runs added for a study of the band edges with spin–orbit coupling (methods run: r²SCAN, r²SCAN+SOC) used 51 vCPU-minutes.", "A calculation may also rest on runs that weren't added for it."]}}